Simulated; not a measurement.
{"formula": "YIn2GeTe4", "space_group": "P2/m", "property": "plasma frequency and Fermi velocity", "method": {"name": "r²SCAN+rVV10", "program": "The DFT code and BoltzTraP2 26.3.1", "known_error": "In our tests on 28 metals, its plasma frequencies missed the measured ones by 13% in the median and were mostly too high, most of all in the magnets Fe and FeSn, at 1.7 and 2.6 times the measured."}, "notes": ["BoltzTraP2 interpolated the bands from 4862 irreducible k-points. The sums over the Fermi surface are at 300 K, without spin–orbit coupling. The plasma frequency is Drude's, unscreened. All electrons are taken to have one mean free path λ, which isn't calculated. Correlations that make electrons heavier are left out."], "structure": {"cell": {"a": 7.605, "b": 4.313, "c": 7.821, "beta": 108.66}, "sites": [["Y", "1a", 0, 0, 0], ["In", "1f", 0, 0.5, 0.5], ["In", "1g", 0.5, 0, 0.5], ["Ge", "1e", 0.5, 0.5, 0], ["Te", "2m", 0.2564, 0, 0.7669], ["Te", "2n", 0.2475, 0.5, 0.2333]], "relaxed_in": "r²SCAN+rVV10", "starting_structure": "a calculated one from the Alexandria database"}, "values": {"plasma_frequency_eV": 2.2, "rms_fermi_velocity_1e5_m_per_s": 3.79, "resistivity_times_mean_free_path_1e-16_ohm_m2": 43.0, "lowest_plasma_frequency_eV": 1.78, "highest_plasma_frequency_eV": 2.51, "resistivity_times_mean_free_path_along_best_axis_1e-16_ohm_m2": 36.0, "resistivity_times_mean_free_path_along_worst_axis_1e-16_ohm_m2": 56.0}, "ground_state": {"method": "r²SCAN+rVV10", "program": "dft", "energy_above_hull_meV_per_atom": 135, "magnetic_order": "none"}, "notes_on_the_results": {"notes": ["The plasma frequency is 2.51 eV along b, 2.25 at 14° from [101] and 1.78 at 16° from [10−1], with a root mean square of 2.20. On their own k-mesh, these sums have 0.39 states per eV and atom at the Fermi level.", "The resistivity times λ is 36.0 × 10⁻¹⁶ Ω m² along b, 41.4 at 2° from the normal to the ab plane and 56.0 at 2° from a, with a harmonic mean of 43.0."]}, "run_times": {"this_property": ["r²SCAN+rVV10 single point with band energies, 10 runs (8 atoms, 200 k-points): from 11 s (bands at 320 k-points) to 75 s (bands at 1,743 k-points) on 16 vCPUs, summing to 5.0 min.", "BoltzTraP2, band interpolation and Boltzmann transport, 4 runs (8 atoms, 2 bands): from 3 s (95 irreducible k-points) to 12 s (1,743 irreducible k-points) on 4 vCPUs (AMD EPYC), summing to 21 s.", "BoltzTraP2, band interpolation and Boltzmann transport (8 atoms, 2 bands, 4,862 irreducible k-points): 52 s on 32 vCPUs (Intel Xeon).", "Together these used 1.8 vCPU-hours."]}}